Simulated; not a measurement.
{"formula": "Y2FeIn", "space_group": "P4/mmm", "property": "magnetic moments under pressure", "method": {"name": "r²SCAN, from cells of slightly less and more volume with the shape and atoms relaxed, at 0 K", "program": "dft", "known_error": "In our tests of r²SCAN on three strongly magnetic metals, the net moment's fall with pressure was within 12% of the measured one in two of them, but three times too small in YFe₂, and in 29 crystals whose d ln m/d ln V was 1 or more, another meta-GGA found no magnetic order in half, and typically differed by a factor of two in the rest."}, "notes": ["The remaining notes are on the crystal's structure and ground state.", "r²SCAN puts the magnetic metals Cr, Fe and Co too low in energy beside many of their compounds, so one that has been made can seem unstable, most of all where that element is among its competing phases.", "r²SCAN can give a metal moments that are too large, or that the real one lacks, and can choose the wrong order."], "caution": "Some of these results are doubtful; see the notes after them.", "structure": {"cell": {"a": 3.54, "c": 7.658}, "sites": [["Y", "2g", 0, 0, 0.2255], ["Fe", "1c", 0.5, 0.5, 0], ["In", "1d", 0.5, 0.5, 0.5]], "relaxed_in": "r²SCAN", "starting_structure": "a guess, made by putting other elements into a structure that a learned potential had relaxed, and scaling its cell"}, "values": {"log_moment_slope_with_log_volume": 0.66, "hydrostatic_bulk_modulus_GPa": 64.0}, "ground_state": {"method": "r²SCAN", "program": "dft", "energy_above_hull_meV_per_atom": 168, "magnetic_order": "ferromagnetic"}, "notes_on_the_results": {"notes": ["With 2% less and more volume (steps of 0.02 in ln V), and the shape and atoms relaxed, in the same magnetic order, the pressure changes by +1.33 and −1.23 GPa, which is a bulk modulus of 64.0 GPa. Each 1% of volume changes a by 0.35% and c by 0.30%.", "The integral of the spin density's size, which is 0.95 μB per atom, changes by −1.35% when squeezed and by +1.30% when stretched, so d ln m/d ln V is 0.66. The net moment changes by −0.029 and +0.029 μB per formula unit.", "Its elastic constants didn't settle whether the structure is mechanically stable, and these results are for it with its symmetry kept."]}, "run_times": {"this_property": ["r²SCAN relaxation in a fixed cell, 5 runs (4 atoms, 2,028 k-points, spin-polarised): from 15 s (1 step) to 33 s (3 steps) on 16 vCPUs (AMD EPYC), summing to 1.8 min."]}}